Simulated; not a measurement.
{"formula": "GeO2", "space_group": "P3_121", "property": "dielectric response", "method": {"name": "r²SCAN perturbation theory, at 0 K", "program": "dft", "known_error": "In our tests against measurements, in r²SCAN, electronic permittivities of main-group and closed-shell compounds were typically 4% too high (65 crystals), and static ones under 20 were 4% off (85, mostly measured at room temperature)."}, "notes": ["The indices and the reflectance, at normal incidence, hold well below the gap and above the vibrations, and the polarisability is by Clausius and Mossotti's relation. A single permittivity is a mean over directions, and the single index and the reflectance follow from the mean electronic permittivity. The principal indices are listed lowest first, and the birefringence is their spread.", "Tensors have x along a and y in the plane of a and b, and a Born tensor is that of the atom at its site's listed position, with a row for each direction of the field.", "The listed frequencies are harmonic, at Γ and transverse, with each degenerate set given once. Stability away from Γ wasn't calculated.", "The static permittivity is for a cell that keeps its shape, so it leaves out any part from a piezoelectric strain.", "The remaining notes are on the crystal's structure and ground state.", "A real form can lie above another if it is made at high pressure or temperature. DFT can also misrank two forms, as r²SCAN puts rutile above anatase, and hcp Co above bcc.", "The gap in r²SCAN is typically 20 to 30% too narrow, by our tests."], "structure": {"cell": {"a": 4.988, "c": 5.675}, "sites": [["Ge", "3a", 0.451, 0, "1/3"], ["O", "6c", 0.093, 0.6968, 0.4232]], "relaxed_in": "r²SCAN", "starting_structure": "a measured one from the Crystallography Open Database"}, "values": {"static_permittivity": 5.91, "electronic_permittivity": 2.95, "ionic_permittivity": 2.97, "refractive_index": 1.72, "principal_refractive_indices": [1.708, 1.708, 1.736], "birefringence": 0.028, "reflectance_below_the_gap": 0.07, "electronic_polarisability_Å3_per_formula_unit": 3.83, "static_permittivity_tensor": [[5.86, 0, 0], [0, 5.86, 0], [0, 0, 6.02]], "electronic_permittivity_tensor": [[2.92, 0, 0], [0, 2.92, 0], [0, 0, 3.01]], "born_charges_e": [{"site": "Ge", "mean": 3.45, "tensor": [[3.07, 0, 0], [0, 3.69, 0.67], [0, -0.51, 3.59]]}, {"site": "O", "mean": -1.73, "tensor": [[-1.32, -0.52, 0.32], [-0.44, -2.06, 0.71], [0.19, 0.76, -1.8]]}], "infrared_active_frequencies_cm-1": [122, 208, 236, 242, 319, 334, 512, 528, 577, 841, 859, 944], "permittivity_that_each_adds": [0.04, 0.19, 0.5, 0.49, 0.57, 0.03, 0.12, 0.25, 0.1, 0.46, 0.23, 0.0], "other_optical_frequencies_cm-1": [163, 256, 440, 865], "highest_polar_longitudinal_frequency_cm-1": 965}, "measured": ["The measured highest Raman-active phonon that isn't an LO mode is 960 cm⁻¹, by Raman spectroscopy (Micoulaut et al., arXiv:cond-mat/0609730, 2006).", "The measured refractive index is 1.695, for visible light polarised in the basal plane, by polarising microscopy, on a single crystal (Finch and Clark, American Mineralogist, 1968).", "A measured frequency includes anharmonicity, which a harmonic one leaves out, and a mode that the measurement doesn't see can lie higher.", "An index that is measured with visible or near-infrared light lies above its long-wavelength limit, and the more so the nearer the light is to the gap.", "Measured on GeO2 (P42/mnm): electronic permittivity 4.4 (along c).", "Measured on GeO2 (P42/mnm): electronic permittivity 4.1 (in the basal plane).", "Measured: highest zone-centre phonon 960 cm⁻¹ (Raman).", "Measured: refractive index 1.735 (quartz).", "Measured: size of the birefringence 0.04 (hexagonal).", "Measured on GeO2 (P42/mnm): static permittivity 14.5 (single crystal, in the basal plane, infrared reflectance)."], "ground_state": {"method": "r²SCAN", "program": "dft", "energy_above_hull_meV_per_atom": 58, "magnetic_order": "none"}, "notes_on_the_results": {"notes": ["Of the 2.97 that the ions add to the mean permittivity, 0.57 comes from the vibration at 319 cm⁻¹ (kinetic energy 66% O and 34% Ge), 0.50 from that at 236 cm⁻¹ (87% O and 13% Ge) and 0.49 from that at 242 cm⁻¹ (69% Ge and 31% O). The lowest vibration that adds 0.1 or more is at 208 cm⁻¹ (67% O and 33% Ge), and adds 0.19. The polar vibrations' mean frequency, weighted by what each adds and taken over inverse squares, is 312 cm⁻¹. That leaves out those under 208 cm⁻¹, which together add only 0.04.", "The lowest optical vibration's kinetic energy is 90% O and 10% Ge, and the highest one's 95% O.", "The remaining notes are on the crystal's structure and ground state.", "The crystal lies 58 meV per atom above another structure of this formula, one from the Materials Project in space group P4_2/mnm."]}, "run_times": {"this_property": ["r²SCAN DFPT Γ-point phonons, permittivity and Born charges with their ground state (9 atoms, 100 k-points, 144-point k-mesh for the field's response in a reduced basis): 72 s on 16 vCPUs (AMD EPYC)."]}}